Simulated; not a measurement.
{"formula": "SnBr2", "space_group": "P6_3/m", "property": "band gap under pressure", "method": {"name": "r²SCAN+rVV10, from cells of slightly less and more volume with the shape and atoms relaxed, at 0 K", "program": "dft", "known_error": "In our tests of r²SCAN on nine mostly stiff crystals without moments, the gap's dE/d ln V was on average 1.0 eV from the measured one and its dE/dP 7 meV per GPa, though a soft crystal's error per GPa can be many times that."}, "notes": ["Its molecules, chains or layers are only weakly bound to one another, so the modulus, and any slope per GPa, is rough.", "The slopes leave out spin–orbit coupling, which can change them.", "The remaining notes are on the crystal's structure and ground state.", "The gap of a halide in r²SCAN+rVV10 is typically 25 to 35% too narrow, by our tests."], "structure": {"cell": {"a": 12.351, "c": 4.326}, "sites": [["Sn", "6h", 0.1061, 0.4138, 0.25], ["Br", "6h", 0.2417, 0.2344, 0.25], ["Br", "6h", 0.5177, 0.1358, 0.25]], "relaxed_in": "r²SCAN+rVV10", "starting_structure": "a calculated one from the Materials Project"}, "values": {"gap_slope_with_pressure_meV_per_GPa": -88.5, "gap_slope_with_log_volume_eV": 1.27, "least_direct_gap_slope_with_log_volume_eV": 1.27, "hydrostatic_bulk_modulus_GPa": 14.4}, "ground_state": {"method": "r²SCAN+rVV10", "program": "dft", "energy_above_hull_meV_per_atom": 0, "band_gap_eV": 2.72, "band_gap_with_spin_orbit_eV": 2.64, "magnetic_order": "none"}, "notes_on_the_results": {"notes": ["With 2% less and more volume (steps of 0.02 in ln V), and the shape and atoms relaxed, the pressure changes by +0.31 and −0.26 GPa, which is a bulk modulus of 14.4 GPa. Each 1% of volume changes a by 0.47% and c by 0.06%.", "The r²SCAN+rVV10 gap changes by −26 meV when squeezed and by +25 meV when stretched, so dE/d ln V is 1.27 eV and dE/dP is −88.5 meV per GPa.", "The gap stays direct, so the least direct gap has nearly the same slope."]}, "run_times": {"this_property": ["r²SCAN+rVV10 relaxation in a fixed cell, 5 runs (18 atoms, 81 k-points): from 10 s (1 step) to 26 s (6 steps) on 16 vCPUs (AMD EPYC), summing to 83 s.", "r²SCAN+rVV10 single point with band energies, 3 runs (18 atoms, 24 k-points, bands at 35 k-points): 9 to 12 s each on 16 vCPUs (AMD EPYC), summing to 32 s.", "Together these used 31 vCPU-minutes."]}}